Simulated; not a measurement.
{"material": "amorphous Al₃₈Y₂₃Si₂₁B₁₈ oxide", "family": "silicate glasses and oxynitrides", "design": {"base": "Al", "second": "Si", "second_percent": 21, "third": "Y", "third_percent": 23, "fourth": "B", "fourth_percent": 18, "nitrogen": 0}, "nominal_atomic_percent": {"Al": 14.59, "B": 6.91, "O": 61.61, "Si": 8.06, "Y": 8.83}, "method": "One cell of this glass, which learned potentials quenched from the melt and DFT then relaxed. One cell's values scatter about the glass's. Springs kept the hot anions from pairing. So fast a quench leaves more disorder than a real glass has, and the composition may really crystallise or unmix. VASP then calculated the cells in r²SCAN+rVV10 at one k-point, without spin. A cell counts as relaxed if no force is over 0.15 eV/Å. A learned potential proposes how the ions follow a strain or a field, and directions in which it slides are pinned. That can leave one cell's modulus a fifth too high. The moduli are Voigt's averages, an upper bound. Neighbours are counted within 1.32 times the cation's usual distance to its three nearest anions, and their means are over the cations. The mean bond length averages each kind of bond's median. The formation energy is from the elements' crystals and molecules, whose runs had their own cutoff and k-meshes, with no correction. The electrons' responses are plain r²SCAN's. The spectrum is of independent electrons on a finer mesh, with the empty bands raised by HSE06's shift. Tauc's line is fitted where α is 30,000 to 200,000 per cm, and no gap is given where it ends well below the cells' lowest transitions. The index is at 633 nm, from ε∞ in a finite field, with that spectrum's dispersion.", "check_against_measurements": {"summary": "Against measurements on dense films and bulk glasses of oxides and oxynitrides, this method's mean error, and its root-mean-square error in a change, were: density 1% low and 5% (45 cases); Young's modulus 18% low and 21% (29 cases); index 1% high and 3% (34 cases); dielectric constant κ 3% low and 37% (76 cases); Tauc gap 13% low and 23% (31 cases, and 1 with no value). Over amorphous materials of all sorts, they were 1% high and 2% for 50 bond lengths, and 1% high and 13% for 53 coordination numbers. No formation energy or thermal conductivity was compared.", "properties": {"density": {"bar": "met", "least_change_taken_as_resolved": "12%"}, "Young's modulus": {"bar": "missed, with an error in a change of 21% (23% among films), against a bar of 11% and 64% for predicting no change", "least_change_taken_as_resolved": "26%"}, "refractive index": {"bar": "missed, with an error in a change of 4.1% among films, against a bar of 3.5% and 19% for predicting no change", "least_change_taken_as_resolved": "7%"}, "dielectric constant κ": {"bar": "missed, with an error in a change of 37% (45% among films), against a bar of 15% and 90% for predicting no change", "least_change_taken_as_resolved": "45%"}, "Tauc gap": {"bar": "missed, with an error in a change of 23%, against a bar of 9% and 39% for predicting no change", "least_change_taken_as_resolved": "26%"}, "mean bond length": {"bar": "missed, with an error in a change of 2.7% among films, against a bar of 2% and 22% for predicting no change", "least_change_taken_as_resolved": "4%"}, "mean coordination number": {"bar": "missed, with an error in a change of 13% (15% among films), against a bar of 10% and 69% for predicting no change", "least_change_taken_as_resolved": "17%"}}}, "atoms_in_the_cell": {"Al": 15, "B": 6, "O": 61, "Si": 8, "Y": 9}, "density_g_per_cm3": 3.56, "youngs_modulus_gpa": 106.451, "mean_coordination": 4.711, "mean_bond_length_angstrom": 1.91, "formation_energy_ev_per_atom": -3.23, "static_dielectric_constant": 9.743, "refractive_index": 1.72, "tauc_gap_ev": 6.319, "bulk_modulus_gpa": 90.197, "shear_modulus_gpa": 40.839, "electronic_dielectric_constant": 2.909, "hse06_gap_between_levels_at_gamma_ev": 5.685, "failures": [], "structure_from_the_learned_potential": {"cubic_cell_side_angstrom": 10.495, "positions_angstrom": {"Al": [[1.909, 2.035, 8.5], [0.789, 7.972, 1.969], [4.675, 0.287, 3.193], [3.636, 0.729, 6.332], [2.491, 9.966, 0.946], [0.787, 2.405, 5.793], [7.504, 6.367, 8.313], [0.382, 10.19, 7.075], [4.472, 2.946, 4.586], [3.919, 7.831, 2.181], [6.557, 4.412, 0.357], [2.096, 2.079, 2.921], [10.409, 10.282, 2.816], [2.212, 4.823, 7.499], [6.951, 3.997, 3.267]], "B": [[4.379, 5.147, 2.897], [9.661, 3.919, 4.063], [2.227, 2.683, 0.72], [7.471, 10.341, 2.359], [7.326, 3.195, 8.304], [9.75, 0.758, 9.246]], "O": [[5.451, 7.457, 1.313], [4.967, 3.886, 10.244], [8.661, 0.402, 2.799], [8.35, 2.827, 7.483], [1.284, 5.577, 8.797], [4.116, 2.316, 6.123], [3.814, 4.478, 7.95], [1.941, 0.823, 7.021], [10.161, 4.804, 3.077], [8.611, 3.116, 3.772], [7.013, 5.707, 6.769], [9.519, 10.241, 8.356], [8.323, 6.0, 1.428], [2.781, 8.476, 5.718], [4.674, 7.838, 3.82], [4.324, 10.253, 4.918], [2.185, 3.577, 1.785], [10.327, 3.84, 5.215], [2.028, 3.211, 9.971], [10.111, 1.093, 6.001], [2.431, 1.38, 1.086], [1.28, 3.294, 7.354], [5.265, 8.235, 6.409], [0.31, 1.605, 9.119], [3.881, 6.71, 9.693], [5.553, 8.561, 9.379], [7.583, 8.123, 7.818], [8.84, 0.971, 10.242], [4.395, 10.321, 7.641], [1.351, 10.04, 3.943], [9.152, 6.018, 8.669], [5.875, 0.746, 9.77], [7.662, 3.812, 9.484], [7.449, 9.44, 1.324], [1.861, 5.91, 6.217], [7.475, 5.572, 4.052], [0.19, 8.814, 5.87], [6.39, 0.131, 3.122], [1.965, 2.824, 4.541], [10.009, 4.062, 0.564], [5.572, 4.865, 2.333], [7.339, 3.422, 1.599], [7.455, 7.836, 5.145], [0.765, 9.713, 1.321], [7.13, 10.268, 6.324], [1.466, 7.442, 3.695], [6.034, 2.981, 7.939], [9.435, 6.254, 5.779], [3.977, 4.6, 4.105], [6.23, 2.911, 4.461], [0.388, 1.57, 2.701], [3.434, 5.982, 2.326], [1.292, 8.839, 8.109], [9.704, 8.446, 2.797], [3.276, 10.092, 9.836], [3.763, 1.97, 8.806], [3.824, 9.716, 2.134], [6.498, 6.111, 9.808], [0.488, 6.365, 1.22], [3.905, 1.835, 3.262], [2.458, 7.983, 1.125]], "Si": [[9.768, 5.341, 1.521], [6.896, 8.703, 6.438], [1.367, 8.669, 4.77], [4.31, 8.613, 5.142], [4.463, 0.476, 9.14], [7.881, 6.205, 5.496], [4.683, 3.409, 8.73], [5.333, 7.221, 10.218]], "Y": [[9.926, 4.005, 8.86], [7.632, 7.585, 2.704], [1.748, 5.184, 4.208], [2.397, 5.477, 0.28], [0.135, 7.05, 7.391], [3.355, 8.389, 8.248], [7.431, 9.799, 9.585], [9.145, 2.235, 1.549], [7.909, 1.672, 5.573]]}}, "structure_relaxed_by_dft": {"cubic_cell_side_angstrom": 10.484, "positions_angstrom": {"Al": [[1.915, 2.039, 8.495], [0.769, 7.976, 1.977], [4.673, 0.276, 3.196], [3.631, 0.731, 6.327], [2.474, 9.958, 0.944], [0.816, 2.394, 5.793], [7.499, 6.347, 8.315], [0.374, 10.186, 7.058], [4.461, 2.936, 4.581], [3.904, 7.831, 2.177], [6.546, 4.418, 0.376], [2.105, 2.076, 2.921], [10.39, 10.288, 2.829], [2.22, 4.828, 7.484], [6.951, 3.979, 3.261]], "B": [[4.388, 5.145, 2.878], [9.662, 3.917, 4.061], [2.225, 2.694, 0.718], [7.471, 10.313, 2.36], [7.329, 3.187, 8.304], [9.742, 0.758, 9.231]], "O": [[5.442, 7.471, 1.31], [4.964, 3.886, 10.236], [8.645, 0.416, 2.807], [8.36, 2.824, 7.481], [1.293, 5.595, 8.777], [4.131, 2.312, 6.126], [3.817, 4.472, 7.936], [1.933, 0.84, 6.994], [10.143, 4.814, 3.072], [8.605, 3.12, 3.783], [6.999, 5.684, 6.772], [9.507, 10.232, 8.335], [8.291, 6.001, 1.429], [2.768, 8.464, 5.72], [4.658, 7.823, 3.817], [4.305, 10.239, 4.914], [2.186, 3.582, 1.796], [10.362, 3.835, 5.195], [2.019, 3.228, 9.958], [10.102, 1.097, 5.984], [2.419, 1.384, 1.085], [1.289, 3.297, 7.349], [5.261, 8.222, 6.406], [0.33, 1.592, 9.123], [3.875, 6.705, 9.688], [5.548, 8.556, 9.349], [7.588, 8.101, 7.805], [8.82, 0.987, 10.217], [4.377, 10.304, 7.633], [1.353, 10.031, 3.942], [9.151, 6.01, 8.67], [5.871, 0.744, 9.765], [7.658, 3.821, 9.482], [7.47, 9.428, 1.307], [1.864, 5.909, 6.196], [7.451, 5.55, 4.052], [0.173, 8.804, 5.856], [6.38, 0.045, 3.134], [2.005, 2.81, 4.546], [10.001, 4.069, 0.564], [5.586, 4.869, 2.309], [7.336, 3.402, 1.599], [7.442, 7.815, 5.14], [0.746, 9.717, 1.327], [7.123, 10.256, 6.314], [1.461, 7.432, 3.687], [6.035, 2.961, 7.938], [9.421, 6.229, 5.771], [3.989, 4.59, 4.086], [6.218, 2.883, 4.435], [0.39, 1.584, 2.719], [3.436, 5.98, 2.31], [1.285, 8.843, 8.09], [9.68, 8.449, 2.811], [3.265, 10.075, 9.832], [3.755, 1.964, 8.808], [3.803, 9.709, 2.137], [6.495, 6.109, 9.809], [0.469, 6.379, 1.221], [3.915, 1.829, 3.245], [2.438, 7.98, 1.124]], "Si": [[9.744, 5.346, 1.521], [6.891, 8.689, 6.434], [1.36, 8.656, 4.768], [4.299, 8.597, 5.145], [4.457, 0.465, 9.137], [7.862, 6.184, 5.493], [4.683, 3.401, 8.724], [5.33, 7.222, 10.203]], "Y": [[9.922, 3.999, 8.849], [7.585, 7.58, 2.709], [1.753, 5.174, 4.188], [2.374, 5.498, 0.277], [0.127, 7.049, 7.38], [3.333, 8.363, 8.235], [7.432, 9.789, 9.571], [9.142, 2.23, 1.534], [7.91, 1.67, 5.57]]}}, "run_times": ["melt and quench on the learned potential PET-MAD-S 1.6 (with VASP's single points, to correct its pressure), 6 runs (99 atoms): 2,499 to 7,925 s each on 4 vCPUs (AMD EPYC, Intel Xeon).", "r²SCAN+rVV10 relaxation in VASP, 6 runs (99 atoms): 199 to 1,339 s each on 16 vCPUs (AMD EPYC, Intel Xeon).", "r²SCAN response to a field in VASP, 4 runs (99 atoms): 855 to 1,438 s each on 16 vCPUs (AMD EPYC, Intel Xeon).", "r²SCAN+rVV10 force constants in VASP, 4 runs (99 atoms): 439 to 877 s each on 16 vCPUs (AMD EPYC, Intel Xeon).", "r²SCAN+rVV10 elastic constants in VASP, 6 runs (99 atoms): 618 to 1,548 s each on 16 vCPUs (AMD EPYC, Intel Xeon).", "HSE06 levels in VASP, 4 runs (99 atoms): 167 to 265 s each on 16 vCPUs (AMD EPYC).", "r²SCAN optical spectrum in VASP, 4 runs (99 atoms): 470 to 594 s each on 16 vCPUs (AMD EPYC, Intel Xeon)."]}